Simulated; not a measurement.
{"formula": "Cd3AsI3", "space_group": "Pm", "property": "band gap", "method": {"name": "HSE06, without phonons or spin–orbit coupling, but for the values that name the coupling", "program": "dft", "known_error": "In our tests on 150 semiconductors to which it gave 1 to 4 eV, HSE06 missed the measured gap by 0.3 eV on average, and was up to about 1 eV too narrow in ionic ones."}, "notes": ["The change that spin–orbit coupling makes to the gap is from HSE06 made self-consistent with it.", "In our tests on 16 gaps under 4 eV, HSE06 with the coupling was 0.2 eV narrower than measured on average, and it can be 1 eV narrower in an ionic crystal."], "structure": {"cell": {"a": 7.355, "b": 4.53, "c": 7.696, "beta": 90.32}, "sites": [["Cd", "1a", 0, 0, 0], ["Cd", "1a", 0.4744, 0, 0.7452], ["Cd", "1b", 0.0367, 0.5, 0.5704], ["As", "1a", 0.1307, 0, 0.6947], ["I", "1a", 0.6283, 0, 0.0808], ["I", "1b", 0.1459, 0.5, 0.2007], ["I", "1b", 0.632, 0.5, 0.5522]], "relaxed_in": "r²SCAN+rVV10", "starting_structure": "a calculated one from the Materials Project"}, "values": {"band_gap_eV": 1.85, "gap_type": "direct", "valence_top_at": "Γ", "conduction_bottom_at": "Γ", "least_direct_gap_eV": 1.85, "band_gap_with_spin_orbit_eV": 1.78, "least_direct_gap_with_spin_orbit_eV": 1.78}, "ground_state": {"method": "r²SCAN+rVV10", "program": "dft", "energy_above_hull_meV_per_atom": 15, "band_gap_eV": 1.42, "band_gap_with_spin_orbit_eV": 1.37, "magnetic_order": "none"}, "run_times": {"this_property": ["HSE06 single point with band energies (7 atoms, 72 k-points, bands at 2 k-points): 24 s on 16 vCPUs (AMD EPYC).", "HSE06 single point (7 atoms, 18 k-points): 8 s on 16 vCPUs (AMD EPYC).", "HSE06+SOC single point (7 atoms, 18 k-points): 45 s on 16 vCPUs (AMD EPYC).", "Together these used 21 vCPU-minutes."]}}